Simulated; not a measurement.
{"series": "Ions by the loss of X from CHBr2X, in the gas", "what_changes": "the ligand X", "about": "These values are gathered from the members' own records, and the series may have further members that aren't given here. A pair of members is compared in the methods that have both. The methods disagree on it if two put it in opposite orders, each by more than any stated margin, and it's otherwise too close to tell if one is within that margin. Signs are counted likewise. A percentage is null where the mean size is within the margin. Agreement between methods doesn't show that they're right.", "quantities": [{"quantity": "the threshold at 0 K of dissociative attachment, with the electron on what is lost, in eV", "methods_and_checks": ["A threshold is the least energy that an electron has to bring for the parts at rest, with no barrier or resonance calculated, and a negative one means that the step gives out energy. Single points in PySCF, in a triple-zeta basis with diffuse functions (quadruple zeta for CCSD(T)), on ωB97X-D3(BJ) structures, with a shared spin–orbit shift and, unless the value is vertical, zero-point energy. A member may never have been made. Each ion has the lowest form that any start reached. Other isomers weren't searched for, and may lie lower. Thresholds of attachment aren't checked against measurements."], "members": [{"member": "e⁻ + CHFBr2 → CHBr2 + F⁻ (X = F)", "ωB97M-V": 1.3, "PBE0-D3(BJ)": 1.25, "r²SCAN-D4": 1.19, "B2GP-PLYP-D3(BJ)": 1.15, "CCSD(T)": 1.22}, {"member": "e⁻ + CHClBr2 → CHBr2 + Cl⁻ (X = Cl)", "ωB97M-V": -0.37, "PBE0-D3(BJ)": -0.41, "r²SCAN-D4": -0.55, "B2GP-PLYP-D3(BJ)": -0.4, "CCSD(T)": -0.37}], "agreement": {"margin": 0.05, "all methods": {"on_each_member's_sign": {"agree": 2, "disagree": 0}, "on_each_pair's_order": {"agree": 1, "disagree": 0}}, "PBE0-D3(BJ) against ωB97M-V": {"on_each_member's_sign": {"agree": 2, "disagree": 0}, "on_each_pair's_order": {"agree": 1, "disagree": 0}, "mean_difference": -0.045, "mean_absolute_difference_as_percent_of_the_mean_size": 5.4, "mean_absolute_difference_in_changes_between_members_as_percent_of_their_mean_size": 0.6}, "r²SCAN-D4 against ωB97M-V": {"on_each_member's_sign": {"agree": 2, "disagree": 0}, "on_each_pair's_order": {"agree": 1, "disagree": 0}, "mean_difference": -0.145, "mean_absolute_difference_as_percent_of_the_mean_size": 17.4, "mean_absolute_difference_in_changes_between_members_as_percent_of_their_mean_size": 4.2}, "B2GP-PLYP-D3(BJ) against ωB97M-V": {"on_each_member's_sign": {"agree": 2, "disagree": 0}, "on_each_pair's_order": {"agree": 1, "disagree": 0}, "mean_difference": -0.09, "mean_absolute_difference_as_percent_of_the_mean_size": 10.8, "mean_absolute_difference_in_changes_between_members_as_percent_of_their_mean_size": 7.2}, "CCSD(T) against ωB97M-V": {"on_each_member's_sign": {"agree": 2, "disagree": 0}, "on_each_pair's_order": {"agree": 1, "disagree": 0}, "mean_difference": -0.04, "mean_absolute_difference_as_percent_of_the_mean_size": 4.8, "mean_absolute_difference_in_changes_between_members_as_percent_of_their_mean_size": 4.8}}}, {"quantity": "the threshold at 0 K of dissociative ionisation, in eV", "methods_and_checks": ["A threshold is the least energy that an electron has to bring for the parts at rest, with no barrier or resonance calculated, and a negative one means that the step gives out energy. Single points in PySCF, in a triple-zeta basis with diffuse functions (quadruple zeta for CCSD(T)), on ωB97X-D3(BJ) structures, with a shared spin–orbit shift and, unless the value is vertical, zero-point energy. A member may never have been made. Each ion has the lowest form that any start reached. Other isomers weren't searched for, and may lie lower. The check that follows covers only the members that are marked as within it. On 16 measured thresholds of dissociative ionisation (of halomethanes, three hydrides and three carbonyls), ωB97M-V is off by a mean of 0.25 eV (2.1%), which passes the limit of 3% that was set beforehand, as do its trends."], "members": [{"member": "e⁻ + CHFBr2 → CHBr2⁺ + F + 2 e⁻ (X = F)", "note": "It's within the check.", "ωB97M-V": 12.68, "PBE0-D3(BJ)": 12.59, "r²SCAN-D4": 12.59, "B2GP-PLYP-D3(BJ)": 12.53, "CCSD(T)": 12.64}, {"member": "e⁻ + CHClBr2 → CHBr2⁺ + Cl + 2 e⁻ (X = Cl)", "note": "It's within the check.", "ωB97M-V": 11.26, "PBE0-D3(BJ)": 11.23, "r²SCAN-D4": 11.14, "B2GP-PLYP-D3(BJ)": 11.13, "CCSD(T)": 11.23}], "agreement": {"margin": 0.05, "all methods": {"on_each_member's_sign": {"agree": 2, "disagree": 0}, "on_each_pair's_order": {"agree": 1, "disagree": 0}}, "PBE0-D3(BJ) against ωB97M-V": {"on_each_member's_sign": {"agree": 2, "disagree": 0}, "on_each_pair's_order": {"agree": 1, "disagree": 0}, "mean_difference": -0.06, "mean_absolute_difference_as_percent_of_the_mean_size": 0.5, "mean_absolute_difference_in_changes_between_members_as_percent_of_their_mean_size": 4.2}, "r²SCAN-D4 against ωB97M-V": {"on_each_member's_sign": {"agree": 2, "disagree": 0}, "on_each_pair's_order": {"agree": 1, "disagree": 0}, "mean_difference": -0.105, "mean_absolute_difference_as_percent_of_the_mean_size": 0.9, "mean_absolute_difference_in_changes_between_members_as_percent_of_their_mean_size": 2.1}, "B2GP-PLYP-D3(BJ) against ωB97M-V": {"on_each_member's_sign": {"agree": 2, "disagree": 0}, "on_each_pair's_order": {"agree": 1, "disagree": 0}, "mean_difference": -0.14, "mean_absolute_difference_as_percent_of_the_mean_size": 1.2, "mean_absolute_difference_in_changes_between_members_as_percent_of_their_mean_size": 1.4}, "CCSD(T) against ωB97M-V": {"on_each_member's_sign": {"agree": 2, "disagree": 0}, "on_each_pair's_order": {"agree": 1, "disagree": 0}, "mean_difference": -0.035, "mean_absolute_difference_as_percent_of_the_mean_size": 0.3, "mean_absolute_difference_in_changes_between_members_as_percent_of_their_mean_size": 0.7}}}, {"quantity": "the threshold at 0 K of dissociative attachment, with the electron on what remains, in eV", "methods_and_checks": ["A threshold is the least energy that an electron has to bring for the parts at rest, with no barrier or resonance calculated, and a negative one means that the step gives out energy. Single points in PySCF, in a triple-zeta basis with diffuse functions (quadruple zeta for CCSD(T)), on ωB97X-D3(BJ) structures, with a shared spin–orbit shift and, unless the value is vertical, zero-point energy. A member may never have been made. Each ion has the lowest form that any start reached. Other isomers weren't searched for, and may lie lower. Thresholds of attachment aren't checked against measurements."], "members": [{"member": "e⁻ + CHFBr2 → CHBr2⁻ + F (X = F)", "ωB97M-V": 2.94, "PBE0-D3(BJ)": 2.94, "r²SCAN-D4": 2.92, "B2GP-PLYP-D3(BJ)": 2.89, "CCSD(T)": 2.83}, {"member": "e⁻ + CHClBr2 → CHBr2⁻ + Cl (X = Cl)", "ωB97M-V": 1.52, "PBE0-D3(BJ)": 1.58, "r²SCAN-D4": 1.47, "B2GP-PLYP-D3(BJ)": 1.49, "CCSD(T)": 1.42}], "agreement": {"margin": 0.05, "all methods": {"on_each_member's_sign": {"agree": 2, "disagree": 0}, "on_each_pair's_order": {"agree": 1, "disagree": 0}}, "PBE0-D3(BJ) against ωB97M-V": {"on_each_member's_sign": {"agree": 2, "disagree": 0}, "on_each_pair's_order": {"agree": 1, "disagree": 0}, "mean_difference": 0.03, "mean_absolute_difference_as_percent_of_the_mean_size": 1.3, "mean_absolute_difference_in_changes_between_members_as_percent_of_their_mean_size": 4.2}, "r²SCAN-D4 against ωB97M-V": {"on_each_member's_sign": {"agree": 2, "disagree": 0}, "on_each_pair's_order": {"agree": 1, "disagree": 0}, "mean_difference": -0.035, "mean_absolute_difference_as_percent_of_the_mean_size": 1.6, "mean_absolute_difference_in_changes_between_members_as_percent_of_their_mean_size": 2.1}, "B2GP-PLYP-D3(BJ) against ωB97M-V": {"on_each_member's_sign": {"agree": 2, "disagree": 0}, "on_each_pair's_order": {"agree": 1, "disagree": 0}, "mean_difference": -0.04, "mean_absolute_difference_as_percent_of_the_mean_size": 1.8, "mean_absolute_difference_in_changes_between_members_as_percent_of_their_mean_size": 1.4}, "CCSD(T) against ωB97M-V": {"on_each_member's_sign": {"agree": 2, "disagree": 0}, "on_each_pair's_order": {"agree": 1, "disagree": 0}, "mean_difference": -0.105, "mean_absolute_difference_as_percent_of_the_mean_size": 4.7, "mean_absolute_difference_in_changes_between_members_as_percent_of_their_mean_size": 0.7}}}]}